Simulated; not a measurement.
{"formula": "SrMn(CO3)2", "space_group": "R-3", "property": "relaxed structure and formation energy", "method": {"name": "r²SCAN+U (U = 1.7 eV on Mn)", "program": "dft", "known_error": "On oxides and halides with a U in our tests, it missed measured formation enthalpies by 0.03 eV per atom and volumes by 1% on average. Its competing phases and elements may have used any of our builds. Put on one zero, their energies agreed within 0.13 meV per atom in nine of ten, but about one magnetic run in fifty ended in another state."}, "notes": ["A learned potential took the relaxation's first steps, and DFT finished it. No distortion of lower symmetry was looked for, except any that an order of spins or orbitals brings, so the crystal may be unstable against one.", "The hull is built from a list of measured and predicted phases of these elements, in the same method. Most of those were relaxed by a learned potential and then loosely by DFT, which in a few left the potential's cell as it was.", "The energies of the metals with a U, and of O₂, F₂ and Cl₂, each have a shift that is fitted to measured formation enthalpies.", "Our list of phases has no other structure of this formula, so none was compared.", "Its gap is called direct or indirect in the zone of the magnetic cell, which is twice as large as the crystal's primitive cell and folds its bands.", "In our tests on oxides of divalent Mn or Ni, the gap in r²SCAN with a U was mostly too narrow, by up to 1.8 eV.", "r²SCAN+U can choose the wrong magnetic order, or give one to a crystal that really has none."], "values": {"formation_energy_eV_per_atom": -2.184, "energy_above_hull_meV_per_atom": 19, "band_gap_eV": 4.39, "gap_is_direct": true, "least_direct_gap_eV": 4.39, "density_g_per_cm3": 3.59, "volume_Å3_per_atom": 12.14, "magnetic_order": "antiferromagnetic", "kind_of_order_is_decided_in_this_method": true, "net_moment_μB_per_formula_unit": 0.0, "dimensions_of_bonding": 3, "is_polar": false, "nearest_neighbours_Å": {"C–O": 1.29, "Mn–O": 2.18, "Sr–O": 2.54}, "neighbours": {"Sr": "6 O at 2.54 Å [SrO₆ octahedron; 6 more O at 3.34 Å]", "Mn": "6 O at 2.18 Å [MnO₆ octahedron]", "C": "3 O at 1.29 Å", "O": "1 C at 1.29 Å, 1 Mn at 2.18 Å (C–O–Mn 129°) and 1 Sr at 2.54 Å"}, "lowest_mixture_of_other_formulas": [{"formula": "MnCO3", "space_group": "R-3c", "share_of_atoms": 0.5, "formation_energy_eV_per_atom": -1.855, "structure_is_from": "the Materials Project"}, {"formula": "SrCO3", "space_group": "Pnma", "share_of_atoms": 0.5, "formation_energy_eV_per_atom": -2.552, "structure_is_from": "the Materials Project"}], "energy_above_that_mixture_meV_per_atom": 19}, "structure": {"cell": {"a": 4.991, "c": 16.884}, "sites": [["Sr", "3a", 0, 0, 0], ["Mn", "3b", 0, 0, 0.5], ["C", "6c", 0, 0, 0.2423], ["O", "18f", 0.0448, 0.2771, 0.2436]], "relaxed_in": "r²SCAN+U (U = 1.7 eV on Mn)", "before_relaxation": {"source": "a calculated one from the Alexandria database", "space_group": "R-3", "cell": {"a": 5.045, "c": 17.153}, "sites": [["Sr", "3a", 0, 0, 0], ["Mn", "3b", 0, 0, 0.5], ["C", "6c", 0, 0, 0.2422], ["O", "18f", 0.0414, 0.2757, 0.2435]]}}, "notes_on_the_results": {"notes": ["Through its 6 O, Sr shares corners with 6 Mn and 6 C. Through its 6 O, Mn shares corners with 6 Sr and 6 C. Through its 3 O, C shares corners with 3 Sr and 3 Mn.", "The formation energy is relative to fcc Sr (ferromagnetic in r²SCAN, unlike the real metal; the moments lower that metal by about 8 meV per Sr atom), Mn's fitted energy, graphite and O₂'s fitted energy.", "Occupations of the d shells' natural orbitals, out of 1 for each spin, with U = 1.7 eV on Mn: Mn, majority 1.00 × 3, 0.99 × 2 and minority 0.08 × 2, 0.02 × 3."]}, "run_times": {"relaxation_and_ground_state": ["The learned potential PET-OMat, first guess at the structure, which DFT may not use (10 atoms): 9 s on 4 vCPUs (Intel Xeon).", "r²SCAN+U single point, 7 runs (spin-polarised): from 7 s (10 atoms, 81 k-points, light settings) to 18 s (10 atoms, 320 k-points) on 4 vCPUs (AMD EPYC), summing to 72 s.", "r²SCAN+U single point, 4 runs (spin-polarised): from 7 s (20 atoms, 54 k-points, light settings) to 26 s (20 atoms, 200 k-points) on 16 vCPUs (AMD EPYC), summing to 49 s.", "r²SCAN+U relaxation (10 atoms, 81 k-points, spin-polarised, 6 steps): 6 s on 16 vCPUs (AMD EPYC).", "r²SCAN+U single point with band energies, 2 runs (20 atoms, 200 k-points, spin-polarised): 22 s (bands at 29 k-points) and 39 s (bands at 175 k-points) on 16 vCPUs (AMD EPYC).", "Together these used 36 vCPU-minutes."]}}